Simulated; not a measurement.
{"formula": "Ra2PtH4", "space_group": "I4/mmm", "property": "band gap", "method": {"name": "HSE06, without phonons or spin–orbit coupling, but for the values that name the coupling", "program": "dft", "known_error": "In our tests on nine compounds of Pd, Pt or Ir without moments, none an oxide, fluoride or chloride, HSE06 missed the measured gap by 0.3 eV on average, either way."}, "notes": ["HSE06's band edges were sought on its k-mesh, at points where the ground state's bands lie at or near their edges, and where its own levels pointed to a narrower gap. So a place that symmetry doesn't fix is usually taken from those bands, and is only rough.", "The change that spin–orbit coupling makes to the gap is from HSE06 made self-consistent with it.", "Coordinates of k are in the reciprocal axes of the conventional cell.", "The remaining notes are on the crystal's structure and ground state.", "Nearly all the compounds of Ra from which the hull is built are copies of like elements' compounds, so a missing competing phase is likelier than usual."], "structure": {"cell": {"a": 4.237, "c": 14.856}, "sites": [["Ra", "4e", 0, 0, 0.3628], ["Pt", "2a", 0, 0, 0], ["H", "4d", 0, 0.5, 0.25], ["H", "4e", 0, 0, 0.1114]], "relaxed_in": "r²SCAN", "starting_structure": "a guess, made by putting other elements into another crystal's structure, with its cell estimated from like compounds, by learned potentials and a fit to DFT's volumes"}, "values": {"band_gap_eV": 2.51, "gap_type": "indirect", "valence_top_at": "zone-boundary point k = (0.5, 0.5, 0)", "conduction_bottom_at": "near k = (0.46, 0.23, 0.98)", "least_direct_gap_eV": 2.58, "least_direct_gap_at": "near k = (0.53, 0.2, 0.05)", "band_gap_with_spin_orbit_eV": 2.28, "least_direct_gap_with_spin_orbit_eV": 2.34}, "ground_state": {"method": "r²SCAN", "program": "dft", "energy_above_hull_meV_per_atom": 0, "band_gap_eV": 2.13, "band_gap_with_spin_orbit_eV": 1.88, "magnetic_order": "none"}, "run_times": {"this_property": ["HSE06 single point with band energies, 2 runs (7 atoms): 7 s (32 k-points, bands at 4 k-points) and 16 s (64 k-points, bands at 6 k-points) on 16 vCPUs (Intel Xeon).", "HSE06+SOC single point with band energies (7 atoms, 32 k-points, bands at 4 k-points): 5.9 min on 32 vCPUs (Intel Xeon).", "Together these used 3.2 vCPU-hours."]}}